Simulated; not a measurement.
{"formula": "Pd3P2Se6S2", "space_group": "P-3m1", "property": "relaxed structure and formation energy", "method": {"name": "r²SCAN+rVV10", "program": "dft", "known_error": "On layered crystals in our tests, it missed measured formation enthalpies by 0.08 eV per atom and volumes by 1.9% on average. Its competing phases and elements may have used one too. Put on one zero, their energies agreed within 0.13 meV per atom in nine of ten, but about one magnetic run in fifty ended in another state."}, "notes": ["The hull is built from a list of measured and predicted phases of these elements, in the same method. Most of those were relaxed by a learned potential and then loosely by DFT, which in a few left the potential's cell as it was.", "In our tests the cohesive energies of 22 transition metals missed by 0.4 eV per atom on average, and a compound carries its elements' errors in proportion.", "Our list of phases has no other structure of this formula, so none was compared.", "The gap in r²SCAN+rVV10 is typically 20 to 30% too narrow, by our tests."], "values": {"formation_energy_eV_per_atom": -0.295, "energy_above_hull_meV_per_atom": 13, "cohesive_energy_eV_per_atom": 3.59, "band_gap_eV": 1.42, "gap_is_direct": false, "least_direct_gap_eV": 1.46, "density_g_per_cm3": 4.69, "volume_Å3_per_atom": 25.03, "magnetic_order": "none", "dimensions_of_bonding": 2, "is_polar": false, "nearest_neighbours_Å": {"P–S": 1.92, "P–Se": 2.28, "Pd–Se": 2.46}, "neighbours": {"Pd": "4 Se at 2.46 Å [PdSe₄ square]", "P": "1 S at 1.92 Å and 3 Se at 2.28 Å", "Se": "1 P at 2.28 Å and 2 Pd at 2.46 Å", "S": "1 P at 1.92 Å"}, "shortest_distances_of_other_pairs_Å": {"Pd–Pd": 3.57}, "lowest_mixture_of_other_formulas": [{"formula": "PdPS", "space_group": "Pbcn", "share_of_atoms": 0.462, "formation_energy_eV_per_atom": -0.506, "structure_is_from": "the Materials Project"}, {"formula": "Se", "share_of_atoms": 0.308}, {"formula": "PdSe2", "space_group": "P-3m1", "share_of_atoms": 0.231, "formation_energy_eV_per_atom": -0.323, "structure_is_by_analogy": true}], "energy_above_that_mixture_meV_per_atom": 13}, "structure": {"cell": {"a": 7.149, "c": 7.353}, "sites": [["Pd", "3e", 0.5, 0, 0], ["P", "2d", "1/3", "2/3", 0.35], ["Se", "6i", 0.175, 0.825, 0.1923], ["S", "2d", "1/3", "2/3", 0.6109]], "relaxed_in": "r²SCAN+rVV10", "before_relaxation": {"source": "a calculated one, made by putting other elements into a structure from the Materials Project or the Crystallography Open Database and relaxing it with the learned potential PET-OMat", "space_group": "P-3m1", "cell": {"a": 7.517, "c": 7.927}, "sites": [["Pd", "3e", 0.5, 0, 0], ["P", "2d", "1/3", "2/3", 0.3226], ["Se", "6i", 0.1822, 0.8178, 0.1699], ["S", "2d", "1/3", "2/3", 0.5647]]}}, "notes_on_the_results": {"notes": ["DFT reaches this structure both by itself and after a learned potential has taken the relaxation's first steps. No distortion of lower symmetry was looked for, except any that an order of spins or orbitals brings, so the crystal may be unstable against one.", "Through its 4 Se, Pd shares edges with 2 P, and corners with 4 Pd (Pd–Se–Pd 93°). Through its 3 Se and 1 S, P shares edges with 3 Pd.", "The strongest bonds, judged by their lengths, form layers, and the shortest contact between those is Pd–S at 3.53 Å.", "The formation energy is relative to fcc Pd (ferromagnetic in r²SCAN+rVV10, unlike the real metal; the moments lower that metal by about 10 meV per Pd atom), black P (measured enthalpies usually start from red P or else from white P, which lies higher), trigonal Se and orthorhombic S₈.", "The PdSe₂ in the mixture lies 9 meV per atom below a measured form, which is in space group Pbca (COD 1539273).", "No moments survive from a start with parallel spins.", "The band gap is indirect, from A to a point near k = (0, 0, 0.31). At their nearest, the two edges' k-points lie 0.17 Å⁻¹ apart. The least direct gap lies at A. Here k is in the reciprocal axes of the conventional cell."]}, "run_times": {"relaxation_and_ground_state": ["The learned potential PET-MAD, first guess at the structure, which DFT may not use (13 atoms): 12 s on 4 vCPUs (AMD EPYC).", "r²SCAN+rVV10 single point, 2 runs (13 atoms, 3×3×3 k-mesh, spin-polarised): 11 to 22 s each on 4 vCPUs (Intel Xeon).", "r²SCAN+rVV10 relaxation, 3 runs (13 atoms): from 7 s (18 k-points, 2 steps) to 19 s (3×3×3 k-mesh, 7 steps) on 4 vCPUs, summing to 37 s.", "r²SCAN+rVV10 relaxation (13 atoms, 135 k-points, 2 steps): 7 s on 16 vCPUs (AMD EPYC).", "r²SCAN+rVV10 single point with band energies (13 atoms, 36 k-points, bands at 39 k-points): 17 s on 4 vCPUs (Intel Xeon Platinum 8488C).", "r²SCAN+rVV10 single point with band energies, 2 runs (13 atoms, 36 k-points): 5 s (bands at 18 k-points) and 6 s (bands at 14 k-points) on 16 vCPUs.", "Together these used 11 vCPU-minutes."]}}